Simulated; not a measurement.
{"formula": "MgAu(SeO3)2", "space_group": "C2/m", "property": "band gap", "method": {"name": "HSE06, without phonons or spin–orbit coupling, but for the values that name the coupling", "program": "dft", "known_error": "We have no test on such magnets, and in our tests on 44 magnetic insulators of 3d metals HSE06 missed the measured gap by 0.7 eV on average."}, "notes": ["Whether the gap is direct is judged in the zone of the magnetic cell, which is twice as large as the crystal's primitive cell and folds its bands.", "That is with the moments along c, and is only an estimate, since a magnet's band edges may be other states in the two methods.", "The remaining notes are on the crystal's structure and ground state.", "r²SCAN can choose the wrong magnetic order, or give one to a crystal that really has none."], "structure": {"cell": {"a": 8.398, "b": 5.426, "c": 6.55, "beta": 95.06}, "sites": [["Mg", "2a", 0, 0, 0], ["Au", "2c", 0, 0, 0.5], ["Se", "4i", 0.3512, 0, 0.2734], ["O", "4i", 0.2414, 0, 0.0545], ["O", "8j", 0.0164, 0.2557, 0.7536]], "relaxed_in": "r²SCAN", "starting_structure": "a calculated one from the Open Quantum Materials Database"}, "values": {"band_gap_eV": 2.27, "gap_type": "indirect", "least_direct_gap_eV": 2.34, "band_gap_with_spin_orbit_eV": 2.24, "sizes_of_the_largest_moments_within_atomic_spheres_μB": {"Au": 0.51}}, "ground_state": {"method": "r²SCAN", "program": "dft", "energy_above_hull_meV_per_atom": 103, "band_gap_eV": 0.99, "band_gap_with_spin_orbit_eV": 0.96, "magnetic_order": "antiferromagnetic"}, "notes_on_the_results": {"notes": ["The gap with spin–orbit coupling is HSE06's, less the 0.03 eV that the coupling takes from the gap in r²SCAN on this structure."]}, "run_times": {"this_property": ["HSE06 single point with band energies (20 atoms, 32 k-points, bands at 2 k-points, spin-polarised): 66 s on 16 vCPUs (AMD EPYC)."]}}